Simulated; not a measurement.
{"title": "the dangling bond of (*Si)(*SiH)₂Si• taking F from F₂, on Si(110), with one H on each top Si atom", "sort": "a dangling bond's halogenation", "process": "chemical etching, by neutral molecules or atoms in a vacuum, with no ions, light or solvent", "equation": "(*Si)(*SiH)₂Si• + F₂(g) → (*Si)(*SiH)₂SiF + F(g)", "notation": "A star marks an atom that is bound to the rest of the solid, a dot a dangling bond, and (g) one molecule or atom in the gas.", "surface": "Si(110), with one H on each top Si atom. On the reacting Si atom, H was taken off, which leaves a dangling bond.", "molecules": ["F₂, fluorine"], "series": [{"series": "A dangling bond takes a halogen from a molecule (the surface: Si(110), with one H on each top Si atom; the site: 1; the atom's end groups: none; the atom's bonds to the solid: 3)", "what_changes": "the etchant", "here": "F₂"}, {"series": "A dangling bond takes a halogen from a molecule (the etchant: F₂; the atom's end groups: none; the atom's bonds to the solid: 3)", "what_changes": "the surface and its site", "here": "Si(110), with one H on each top Si atom; site 1; (*Si)(*SiH)₂Si"}], "method": {"slab": "The slab was cut from the bulk crystal, with 5 atomic layers and an H-capped back. The lowest layer and its H are held. For this record DFT relaxed all but the 24 held atoms of the slab's 83 (Si₆₀H₂₃), in a periodic cell of 11.53 by 10.87 Å at 90° (1.25 nm²) that is 27.5 Å high. The cell's sides and the held atoms' places were set beforehand, with our DFT code, another plane-wave PAW code.", "dft": "Plane-wave PAW DFT in VASP 6.6.1, with a cutoff of 500 eV, a 2×2 mesh of k-points shifted from Γ by 0.5 and 0.5 of a step, Gaussian smearing of 0.01 eV and a dipole correction. Each gas is one molecule in a box, at the same cutoff. The PAW datasets are VASP's F_GW_new, H_GW and Si, whose projectors are applied in real space on slabs. Structures were converged on r²SCAN+rVV10's own forces, to 0.03 eV/Å unless a doubt says otherwise, by our optimiser, in which a learned potential only chooses the next point. Each energy is then a single point from a fresh start, with its total moment held at a whole number. Where a closed shell on a slab had orbitals that polarise easily, or a narrow gap, a start with opposed moments was tried too, and a triplet if that won, if the gap was narrow or, in r²SCAN+rVV10, if one atom had filled and empty levels close together. A molecule with a small gap was tried at other total moments. Other methods began from r²SCAN+rVV10's moments, and on a slab kept an open shell's total. The lowest state is given, and that search can miss a lower one. The values in HSE06-D3(BJ), rev-vdW-DF2 and RPBE are such single points on r²SCAN+rVV10's structures, and not those methods' own minima or saddles. RPBE has no dispersion term, so can put a state that dispersion binds, as it does a large adsorbed molecule, far too high. Short launches in RPBE start each run, seed its spins, and print the charges of r²SCAN+rVV10's orbitals, which they then hold still. Their energies and forces, of which VASP can warn, aren't used. HSE06's exact exchange is on VASP's coarser grid (PRECFOCK = Fast), which by an estimate puts about 1% of such cases off by 0.02 to 0.05 eV, or over 10% of a small value.", "search": "Paths were searched with the potential PET-MAD (PET-MAD-S 1.6, learned from r²SCAN without spin), with D3(BJ) added. From 1 choice of reacting atoms it relaxed 80 poses with the bonds half made, tried to climb from 16 of them to saddles, and drove the bonds from 10 other starts, and found 9 paths, repeats included. One of the lowest paths was then tried in DFT. A lower path, or another reaction altogether, may exist. Any barrier between the gas and the path's start wasn't searched for in DFT. Beside those counts, a second search from 40 new starts, with another learned potential, offered DFT no further path. The lowest product was also sought by a second search, from new starts.", "clusters": "A value “on a cluster” is the slab's in HSE06-D3(BJ), plus the named method's less HSE06-D3(BJ)'s on H15F2Si7, which is cut from each structure around the reacting atoms, with H on its 13 cut bonds. A gas is its own cluster. Those runs are PySCF's, all-electron and scalar-relativistic (X2C), with density fitting and no counterpoise correction. The functionals are in x2c-TZVPPall with added diffuse functions, and the VV10 and rVV10 terms are evaluated on densities that were converged without them. Whatever the cluster leaves out, such as most of a molecule's binding by dispersion, stays the hybrid's. As a test of the cut, the change from r²SCAN+rVV10 to HSE06-D3(BJ) in the reaction energy differs by 0.07 eV between cluster and slab, or 2% of that value. In six steps of deposition, ωB97M-V's values on a cluster lay a mean 0.07 eV (6%) from its values on the whole slab in our DFT code, mostly binding more, and 0.19 eV (25%) for one adsorption.", "zero_point_terms": "They are harmonic, from the vibrations of 8 atoms at and around the reacting bonds, with all the others held. DFT's are from central differences of 0.03 Å, which soften the turning of an X–H, so that a free H₂'s or HF's reads up to about 200i cm⁻¹. "}, "known_errors": ["For five abstractions of H from silanes and germane by H or Br atoms in the gas, whose measured activation energies are 0.03 to 0.22 eV, r²SCAN+rVV10 and HSE06-D3(BJ) gave no barrier, and CCSD(T) on r²SCAN+rVV10's paths was 67% too low, so all missed our mark. These checks, and any counts of repeated searches, are from calculations in our DFT code, another code. The quickest 26 of 28 steps that were searched afresh in both codes had the same sort of outcome, though in one a search found only a part of the path. Their r²SCAN+rVV10 barriers and other energies differed by a mean 0.018 eV (under 2%), and by at most 0.05 eV but for two reaction energies (0.13 and 0.28 eV), whose searches probably found different products. The other 2 weren't compared.", "In a random 44 steps with a whole barrier, a harder search from another seed moved that by a mean 0.04 eV (3%), and lowered no highest saddle by over 0.05 eV, but in two it found only a barrier 0.3 or 0.5 eV (5 or 48%) higher. Of eight with a partial or stray path, it lowered one by 1.05 eV (75% of those barriers' mean). Of 11 with no barrier, it gave a saddle in one. ", "Energies are electronic ones, extrapolated to no smearing, with no zero-point, thermal or entropy terms and no spin–orbit coupling. They hold for this slab and coverage, and the slab's size wasn't varied for this case."], "doubts": ["Semilocal DFT spreads an unpaired electron too widely, which usually lowers a radical's barriers, and can remove them.", "Some of these results are doubtful; see the notes after them."], "reacting_bonds": {"mechanism_searched": "The reacting Si atom takes F from the molecule, whose rest leaves as a radical.", "site_and_mechanism": "directly", "bonds_to_form": ["Si49–F84"], "bonds_to_break": ["F84–F85"]}, "outcome": "No barrier was found along this path. DFT followed it downhill to the reacted state. It starts 0.18 eV below the reactants apart, with the gas's nearest atom 3.7 Å from one of the surface's. The step's largest rise is from the path's end to the products apart.", "values": [{"quantity": "barrier from the path's start to its end", "definition": "No saddle was found, in r²SCAN+rVV10. The other methods didn't test that.", "eV": {"r²SCAN+rVV10": 0.0}}, {"quantity": "largest rise, with further reactions", "definition": "Each method's own largest rise from one state to a later one, between the reactants and the products, among the states that it calculated. In r²SCAN+rVV10 it's from the path's end to the products apart. It isn't that of the equation as written, since other bonds have changed too (in the path's end, Si49–F85 formed, and Si46–Si49 parted).", "eV": {"r²SCAN+rVV10": 3.67, "HSE06-D3(BJ)": 3.47, "rev-vdW-DF2": 3.8, "RPBE": 3.44, "ωB97M-V on a cluster": 3.6}, "agreement": "The slab's 3 methods with dispersion span 0.33 eV, or 9% of r²SCAN+rVV10's value.", "zero_point_term_to_add_eV": {"r²SCAN+rVV10": -0.06}}, {"quantity": "reaction energy", "definition": "The energy of the products apart less that of the reactants apart. It's negative where the step releases energy. The surface after was relaxed from this path's end, and may not be in its lowest form.", "eV": {"r²SCAN+rVV10": -4.15, "HSE06-D3(BJ)": -4.15, "rev-vdW-DF2": -3.66, "RPBE": -3.62, "ωB97M-V on a cluster": -4.32}, "agreement": "The slab's 3 methods with dispersion agree on the sign, and span 0.49 eV, or 12% of r²SCAN+rVV10's value. RPBE, without dispersion, has the same sign as r²SCAN+rVV10.", "zero_point_term_to_add_eV": {"r²SCAN+rVV10": 0.01}}, {"quantity": "reaction energy before anything leaves, with further reactions", "definition": "The energy of the path's end less that of the reactants apart. It isn't that of the equation as written, since other bonds have changed too (in the path's end, Si49–F85 formed, and Si46–Si49 parted).", "eV": {"r²SCAN+rVV10": -7.83, "HSE06-D3(BJ)": -7.62, "rev-vdW-DF2": -7.46, "RPBE": -7.06, "ωB97M-V on a cluster": -7.92}, "agreement": "The slab's 3 methods with dispersion agree on the sign, and span 0.37 eV, or 5% of r²SCAN+rVV10's value. RPBE, without dispersion, has the same sign as r²SCAN+rVV10.", "zero_point_term_to_add_eV": {"r²SCAN+rVV10": 0.07}}, {"quantity": "desorption energy of what leaves, with further reactions", "definition": "The energy of the products apart less that of the path's end. It includes the surface's relaxation afterwards, and no barrier to it was searched for. It isn't that of the equation as written, since other bonds have changed too (in the path's end, Si49–F85 formed, and Si46–Si49 parted).", "eV": {"r²SCAN+rVV10": 3.67, "HSE06-D3(BJ)": 3.47, "rev-vdW-DF2": 3.8, "RPBE": 3.44, "ωB97M-V on a cluster": 3.6}, "agreement": "The slab's 3 methods with dispersion agree on the sign, and span 0.33 eV, or 9% of r²SCAN+rVV10's value. RPBE, without dispersion, has the same sign as r²SCAN+rVV10.", "zero_point_term_to_add_eV": {"r²SCAN+rVV10": -0.06}}], "notes": ["A separate search over sites and conformers found no product of this equation alone that lies more than 0.05 eV below this path's."], "states": {"about": "All of these are r²SCAN+rVV10's, unless a key names another method. An atom's number is its place in the cell, and a bonded neighbour is any atom within about 1.3 times the sum of the covalent radii, which at a saddle can be a mere contact. Energies count from the surface before the step, with any arriving gas far away. Stiff vibrations are the harmonic ones above 1300 cm⁻¹, of the atoms around the reacting bonds alone. An atom's moment is that within its Voronoi cell. A slab's gap and edges are those of the whole thin slab at its k-points, surface states and underside included, so they aren't the material's own. Those points omit Γ, so they can overstate even the slab's gap, and serve only to compare states. Where a molecule has no bound empty level, its LUMO is a state of its box. The dipole is the whole cell's, and is positive where its positive end is on top. Bader's charges are left out where their basins were doubtful, and on a slab with covalent bonds between like atoms, where their signs can mislead. Hirshfeld's are on another scale, and are usually several times smaller. ", "in_order": [{"state": "the surface before the step", "is": "a minimum", "stiff_vibrations_per_cm": [2150, 2152], "bonded_neighbours_Å": {"Si49": "Si58 2.33, Si56 2.33, Si46 2.33"}, "hirshfeld_charges_e": {"Si49": 0.02}, "moments_muB": {"cell": 1.0, "Si49": 0.66}, "gap_eV": {"r²SCAN+rVV10": 1.21, "HSE06-D3(BJ)": 1.57}, "band_edges_from_the_vacuum_eV": {"r²SCAN+rVV10": {"highest_filled": -5.07, "lowest_empty": -3.87}, "HSE06-D3(BJ)": {"highest_filled": -5.28, "lowest_empty": -3.71}}, "dipole_e_Å": -0.01}, {"state": "the arriving gas", "is": "a molecule of F₂", "lengths_Å": {"F84–F85": 1.4}, "bonded_neighbours_Å": {"F84": "F85 1.40", "F85": "F84 1.40"}, "hirshfeld_charges_e": {"F84": 0.0, "F85": 0.0}, "homo_lumo_gap_eV": {"r²SCAN+rVV10": 4.66, "HSE06-D3(BJ)": 7.13}}, {"state": "the path's start", "is": "no minimum, but the point from which DFT's free relaxation began, as the potential's search placed it", "energy_eV": -0.18, "lengths_Å": {"Si49–F84": 3.86, "F84–F85": 1.55}}, {"state": "the path's end", "is": "a minimum", "energy_eV": -7.83, "lengths_Å": {"Si49–F84": 1.61, "F84–F85": 2.51}, "stiff_vibrations_per_cm": [2137, 2138], "bonded_neighbours_Å": {"Si49": "F85 1.60, F84 1.61, Si58 2.36, Si56 2.36", "F84": "Si49 1.61", "F85": "Si49 1.60"}, "hirshfeld_charges_e": {"Si49": 0.33, "F84": -0.18, "F85": -0.2}, "moments_muB": {"cell": 1.0, "Si46": 0.59}, "gap_eV": {"r²SCAN+rVV10": 1.12, "HSE06-D3(BJ)": 1.49}, "dipole_e_Å": -0.23, "other_bonds_since_the_reactants": "Si49–F85 formed, and Si46–Si49 parted"}, {"state": "the surface after the step", "is": "a minimum", "lengths_Å": {"Si49–F84": 1.62}, "stiff_vibrations_per_cm": [2148, 2150], "bonded_neighbours_Å": {"Si49": "F84 1.62, Si58 2.34, Si56 2.34, Si46 2.35", "F84": "Si49 1.62"}, "hirshfeld_charges_e": {"Si49": 0.18, "F84": -0.19}, "gap_eV": {"r²SCAN+rVV10": 2.08, "HSE06-D3(BJ)": 2.52}, "band_edges_from_the_vacuum_eV": {"r²SCAN+rVV10": {"highest_filled": -5.45, "lowest_empty": -3.37}, "HSE06-D3(BJ)": {"highest_filled": -5.7, "lowest_empty": -3.18}}, "dipole_e_Å": -0.1}, {"state": "the leaving gas", "is": "an atom of F", "bonded_neighbours_Å": {"F85": "none"}, "hirshfeld_charges_e": {"F85": 0.0}, "moments_muB": {"molecule": 1.0, "F85": 1.0}}]}, "structures": {"about": "Positions in Å of the reacting groups and the atoms that hold them, with the vacuum along +z. The minima and saddles are r²SCAN+rVV10's. The slab is periodic in its plane, so two bonded atoms may be printed a cell apart.", "the path's start": "Si46 5.76 2.71 12.99; Si49 5.76 4.20 14.78; Si56 3.81 5.45 14.91; Si58 7.71 5.44 14.91; F84 5.34 4.06 18.62; F85 5.18 4.18 20.16", "the path's end": "Si46 5.77 2.66 12.85; Si49 5.76 4.71 15.81; Si56 3.74 5.56 14.95; Si58 7.79 5.55 14.95; F84 5.75 3.10 15.92; F85 5.77 5.17 17.35"}, "notes_on_the_results": {"doubts": ["By the path's end, Si49–F85 formed, and Si46–Si49 parted too. The equation doesn't show that, and the energies include it."]}, "run_times": ["search for the step's paths with the learned potential PET-MAD and D3(BJ) (85 atoms): 1,864 s on 16 vCPUs (AMD EPYC).", "starts for a second search with the learned potential PET-MAD and D3(BJ) (85 atoms): 268 s on 8 vCPUs (AMD EPYC).", "searches for saddles and their ends with a learned potential, and not DFT (85 atoms): 89 s on one shared H100.", "search for the lowest product with the learned potential PET-MAD and D3(BJ) (85 atoms): 129 s on 16 vCPUs (Intel Xeon).", "first guesses at the step's saddles with the learned potential PET-MAD and D3(BJ) (85 atoms): 375 s on 16 vCPUs (AMD EPYC).", "relaxations with a learned potential, and not DFT (84 atoms): 5 s on one shared H100.", "checks of the proposed structures with the learned potential PET-MAD and D3(BJ) (85 atoms): 27 s on 8 vCPUs (AMD EPYC).", "single points of a molecule or a capped cluster in HSE06-D3(BJ), ωB97M-V, r²SCAN+rVV10, in a triple-zeta basis, in PySCF, 5 runs (1 to 24 atoms): 9 to 671 s each on 8 vCPUs (AMD EPYC, Intel Xeon)."]}